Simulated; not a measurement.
{"formula": "CuSc6Se5", "space_group": "C2/m", "property": "relaxed structure and formation energy", "method": {"name": "r²SCAN", "program": "dft", "known_error": "On compounds other than oxides and halides in our tests, it missed measured formation enthalpies by 0.06 eV per atom and volumes by 1.6% on average. Its competing phases and elements may have used any of our builds. Put on one zero, their energies agreed within 0.13 meV per atom in nine of ten, but about one magnetic run in fifty ended in another state."}, "notes": ["A learned potential took the relaxation's first steps, and DFT finished it. No distortion of lower symmetry was looked for, except any that an order of spins or orbitals brings, so the crystal may be unstable against one.", "The hull is built from a list of measured and predicted phases of these elements, in the same method. Most of those were relaxed by a learned potential and then loosely by DFT, which in a few left the potential's cell as it was.", "In our tests the cohesive energies of 22 transition metals missed by 0.4 eV per atom on average, and a compound carries its elements' errors in proportion.", "The states at the Fermi level are averaged over about 0.1 eV.", "A label such as Sc1 counts that element's sites, in the structure's order.", "The formation energy is relative to fcc Cu, hcp Sc (ferromagnetic in r²SCAN, unlike the real metal; the moments lower that metal by about 40 meV per Sc atom) and trigonal Se.", "Our list of phases has no other structure of this formula, so none was compared."], "values": {"formation_energy_eV_per_atom": -1.573, "energy_above_hull_meV_per_atom": 2, "cohesive_energy_eV_per_atom": 4.96, "band_gap_eV": 0.0, "states_at_fermi_level_per_eV_per_atom": 0.28, "unenhanced_sommerfeld_coefficient_mJ_per_K2_per_mol_of_atoms": 0.66, "density_g_per_cm3": 4.97, "volume_Å3_per_atom": 20.29, "magnetic_order": "none", "dimensions_of_bonding": 3, "is_polar": false, "nearest_neighbours_Å": {"Cu–Sc": 2.57, "Sc–Se": 2.73}, "neighbours": {"Cu": "6 Sc (4 at 2.57 and 2 at 2.58 Å) [octahedron]", "Sc1": "1 Cu at 2.58 Å, 5 Se (2 at 2.74, 2 at 2.77 and 1 at 2.88 Å) and 4 Sc (2 at 3.62 and 2 at 3.65 Å)", "Sc2": "1 Cu at 2.57 Å, 5 Se (2 at 2.73, 2 at 2.74 and 1 at 2.83 Å) and 4 Sc at 3.62 to 3.65 Å", "Se1": "6 Sc (4 at 2.73 and 2 at 2.88 Å)", "Se2": "6 Sc at 2.74 Å", "Se3": "6 Sc (2 at 2.73, 2 at 2.77 and 2 at 2.83 Å)"}, "lowest_mixture_of_other_formulas": [{"formula": "ScSe", "space_group": "P6_3/mmc", "share_of_atoms": 0.833, "formation_energy_eV_per_atom": -1.836, "structure_is_by_analogy": true}, {"formula": "ScCu", "space_group": "Pm-3m", "share_of_atoms": 0.167, "formation_energy_eV_per_atom": -0.27, "structure_is_from": "the Materials Project"}], "energy_above_that_mixture_meV_per_atom": 2}, "structure": {"cell": {"a": 6.687, "b": 11.56, "c": 6.679, "beta": 109.44}, "sites": [["Cu", "2a", 0, 0, 0], ["Sc", "4i", 0.2335, 0, 0.7613], ["Sc", "8j", 0.235, 0.1569, 0.236], ["Se", "2d", 0, 0.5, 0.5], ["Se", "4g", 0, 0.3344, 0], ["Se", "4h", 0, 0.1733, 0.5]], "relaxed_in": "r²SCAN", "before_relaxation": {"source": "a calculated one from the Alexandria database", "space_group": "C2/m", "cell": {"a": 6.693, "b": 11.595, "c": 6.7, "beta": 109.53}, "sites": [["Cu", "2a", 0, 0, 0], ["Sc", "4i", 0.2374, 0, 0.7577], ["Sc", "8j", 0.2385, 0.1598, 0.239], ["Se", "2d", 0, 0.5, 0.5], ["Se", "4g", 0, 0.3348, 0], ["Se", "4h", 0, 0.1726, 0.5]]}}, "notes_on_the_results": {"notes": ["Through its 5 Se, each Sc shares edges with 8 Sc, and corners with 9 Sc (Sc–Se–Sc 82 to 180°). That count leaves out Cu.", "The ScSe in the mixture lies 33 meV per atom below a measured form, which is in space group Fm-3m (COD 1537916).", "The relaxed crystal is itself among the listed phases, one from Alexandria.", "No lower state came from starting with parallel spins."]}, "run_times": {"relaxation_and_ground_state": ["The learned potential PET-MAD, first guess at the structure, which DFT may not use (12 atoms): 17 s on 4 vCPUs (AMD EPYC).", "r²SCAN single point, 2 runs (12 atoms): 17 s (135 k-points, light settings) and 20 s (36 k-points, spin-polarised) on 4 vCPUs (AMD EPYC).", "r²SCAN single point, 3 runs (12 atoms): from 13 s to 13 s (both of those: 135 k-points, spin-polarised, light settings) on 16 vCPUs (AMD EPYC), summing to 39 s.", "r²SCAN relaxation (12 atoms, 180 k-points, 5 steps): 15 s on 16 vCPUs (AMD EPYC).", "r²SCAN single point with band energies (12 atoms, 192 k-points, bands at 269 k-points): 17 s on 16 vCPUs (AMD EPYC).", "Together these used 23 vCPU-minutes."]}}